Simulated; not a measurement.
{"formula": "LiZnPO4·H2O", "space_group": "Pna2_1", "property": "effective masses", "method": {"name": "r²SCAN without spin–orbit coupling or phonons, as the bare bands' conductivity masses, averaged over each edge's carriers at 300 K", "program": "The DFT code and BoltzTraP2 26.3.1", "known_error": "We have no test on bands as narrow as its holes', whose masses depend strongly on the functional, and whose real carriers often hop as small polarons, while in our tests the electrons' masses of 12 semiconductors were 8% off HSE06's."}, "notes": ["A carrier's mass is the harmonic mean over directions.", "The distance to the next band is the least at one k-point, among the states within 0.1 eV of the edge.", "Coordinates of k are in the reciprocal axes of the conventional cell.", "The remaining notes are on the crystal's structure and ground state.", "The gap in r²SCAN is typically 20 to 30% too narrow, by our tests."], "structure": {"cell": {"a": 10.789, "b": 7.946, "c": 4.978}, "sites": [["Li", "4a", 0.1906, 0.1881, 0], ["Zn", "4a", 0.1237, 0.3786, 0.4998], ["H", "4a", -0.0168, 1.0039, 0.6118], ["H", "4a", 0.025, 0.8228, 0.5804], ["P", "4a", 0.1636, 0.5942, 0.9964], ["O", "4a", 0.0221, 0.0904, 0.9874], ["O", "4a", 0.0436, 0.6866, 0.9199], ["O", "4a", 0.1613, 0.4142, 0.8773], ["O", "4a", 0.1788, 0.5794, 0.3039], ["O", "4a", 0.2263, 0.1917, 0.3777]], "relaxed_in": "r²SCAN", "starting_structure": "a calculated one from the Materials Project"}, "values": {"electron_mass_mₑ": 0.54, "electron_masses_by_direction_mₑ": {"along c": 0.52, "along a": 0.53, "along b": 0.57}, "electron_density_of_states_mass_mₑ": 0.54, "effective_density_of_conduction_states_at_300_K_per_cm3": 9.8e+18, "conduction_bottom_at": "Γ", "distance_to_the_next_conduction_band_eV": 1.16, "hole_mass_mₑ": 10, "hole_masses_by_direction_mₑ": {"along b": 7.3, "along a": 11, "along c": 14}, "hole_density_of_states_mass_mₑ": 12, "effective_density_of_valence_states_at_300_K_per_cm3": 1e+21, "valence_top_at": "zone-boundary point k = (0, 0.5, 0)", "distance_to_the_next_valence_band_eV": 0.0}, "ground_state": {"method": "r²SCAN", "program": "dft", "energy_above_hull_meV_per_atom": 11, "magnetic_order": "none"}, "notes_on_the_results": {"notes": ["Two bands meet at the valence top.", "The remaining notes are on the crystal's structure and ground state.", "Another structure of this formula, a measured one (COD 7028168) in space group Pca2_1, lies 5 meV per atom below the crystal."]}, "run_times": {"this_property": ["r²SCAN single point with band energies, 5 runs (40 atoms, 45 k-points): from 20 s (bands at 30 k-points) to 89 s (bands at 320 k-points) on 16 vCPUs (AMD EPYC), summing to 5.2 min.", "r²SCAN single point with band energies (40 atoms, 45 k-points, bands at 1 k-point): 34 s on 4 vCPUs (AMD EPYC).", "BoltzTraP2, band interpolation and Boltzmann transport (40 atoms, 9 bands, 336 irreducible k-points): 5 s on 4 vCPUs (AMD EPYC).", "Together these used 86 vCPU-minutes."]}}